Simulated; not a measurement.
{"formula": "AgCuPtO4", "space_group": "Imma", "property": "magnetic ground state among collinear orders", "method": {"name": "r²SCAN+U (U = 3 eV on Cu)", "program": "dft", "known_error": "It can choose the wrong order, or give one to a crystal that really has none, and on three antiferromagnets of divalent Cu in our tests, r²SCAN with a U made the strongest coupling 1.3 to 1.9 times the measured one. Its competing phases and elements may have used one too. Put on one zero, their energies agreed within 0.13 meV per atom in nine of ten, but about one magnetic run in fifty ended in another state."}, "notes": ["The moments are spins alone, and a site's is that within a sphere whose radius is about 0.4 of its atom's shortest bond.", "A label such as O2 counts that element's sites, in the structure's order.", "The values with spin–orbit coupling rest on a further run, with no atom moved and the spins started along c. All the others leave it out.", "The polarisation is averaged over about 0.1 eV."], "caution": "Some of these results are doubtful; see the notes after them.", "structure": {"cell": {"a": 5.61, "b": 6.224, "c": 9.767}, "sites": [["Ag", "4e", 0, 0.25, 0.67], ["Cu", "4c", 0.25, 0.25, 0.25], ["Pt", "4a", 0, 0, 0], ["O", "8h", 0, 0.0453, 0.2027], ["O", "8i", 0.2254, 0.25, 0.9934]], "relaxed_in": "r²SCAN+U (U = 3 eV on Cu)", "starting_structure": "a calculated one from the Alexandria database"}, "values": {"magnetic_order": "ferrimagnetic", "kind_of_order_is_decided_in_this_method": true, "net_moment_μB_per_formula_unit": 0.0, "site_moments_μB": {"Ag": -0.16, "Cu": 0.54, "Pt": -0.14, "O2": -0.12}, "spin_polarisation_at_fermi_level_percent": 84, "with_spin_orbit": {"sizes_of_spin_moments_μB": {"Ag": 0.15, "Cu": 0.55}}, "without_it_on_the_same_k_points": {"sizes_of_spin_moments_μB": {"Ag": 0.16, "Cu": 0.54}}, "list_of_orders": [{"order": "parallel spins on Cu", "energy_meV_per_magnetic_atom": 0}, {"order": "spins opposed in all of the Cu–Cu pairs at 2.80 Å and all at 5.79 Å", "energy_meV_per_magnetic_atom": 23}, {"order": "spins opposed in none of the Cu–Cu pairs at 2.80 Å and all at 5.79 Å", "energy_meV_per_magnetic_atom": 33}, {"order": "spins opposed in half of the Cu–Cu pairs at 2.80 Å and half at 5.79 Å", "energy_meV_per_magnetic_atom": 38}]}, "ground_state": {"method": "r²SCAN+U", "program": "dft", "energy_above_hull_meV_per_atom": 25}, "notes_on_the_results": {"notes": ["By their coarse meshes of k-points, the list's energies can be several meV off.", "The sites' moments are cancelled by an opposed spin that is spread over the other atoms and between them.", "This is the lowest state found from 14 collinear starts. The list's distances and energies, per Cu, are from rougher runs with fewer k-points, on the structure relaxed from parallel spins. With the full k-points, and relaxed only where that promised a gain, the best other state whose large spins aren't parallel lies 22 meV per Cu higher. The list leaves out further states, from +43 up.", "The electrons with a U may settle in several states, and this is the lowest that a search found in this cell.", "The spin of the negative moments has a gap of 1.18 eV, with the Fermi level within 0.05 eV of its lower edge.", "The crystal comes out as a metal with its U, which suits insulators: a U favours moments, and an order of charges or orbitals that would open a gap can be missed."]}}